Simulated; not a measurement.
{"material": "amorphous Ti₄₁Sr₃₁Zr₂₈ oxide", "family": "amorphous high-κ oxides", "design": {"base": "Ti", "second": "Zr", "second_percent": 28, "third": "Sr", "third_percent": 31, "fourth": null, "fourth_percent": 0, "nitrogen": 0}, "nominal_atomic_percent": {"O": 62.83, "Sr": 11.52, "Ti": 15.24, "Zr": 10.41}, "method": "One cell of this glass, which learned potentials quenched from the melt and DFT then relaxed. One cell's values scatter about the glass's. Springs kept the hot anions from pairing. So fast a quench leaves more disorder than a real glass has, and the composition may really crystallise or unmix. VASP then calculated the cells in r²SCAN+rVV10 at one k-point, without spin. A cell counts as relaxed if no force is over 0.15 eV/Å. A learned potential proposes how the ions follow a strain or a field, and directions in which it slides are pinned. That can leave one cell's modulus a fifth too high. The moduli are Voigt's averages, an upper bound. Neighbours are counted within 1.32 times the cation's usual distance to its three nearest anions, and their means are over the cations. The mean bond length averages each kind of bond's median. The formation energy is from the elements' crystals and molecules, whose runs had their own cutoff and k-meshes, with no correction. The electrons' responses are plain r²SCAN's. The spectrum is of independent electrons on a finer mesh, with the empty bands raised by HSE06's shift. Tauc's line is fitted where α is 30,000 to 200,000 per cm, and no gap is given where it ends well below the cells' lowest transitions. The index is at 633 nm, from ε∞ in a finite field, with that spectrum's dispersion.", "check_against_measurements": {"summary": "Against measurements on dense films and bulk glasses of oxides and oxynitrides, this method's mean error, and its root-mean-square error in a change, were: density 1% low and 5% (45 cases); Young's modulus 18% low and 21% (29 cases); index 1% high and 3% (34 cases); dielectric constant κ 3% low and 37% (76 cases); Tauc gap 13% low and 23% (31 cases, and 1 with no value). Over amorphous materials of all sorts, they were 1% high and 2% for 50 bond lengths, and 1% high and 13% for 53 coordination numbers. No formation energy or thermal conductivity was compared.", "properties": {"density": {"bar": "met", "least_change_taken_as_resolved": "12%"}, "Young's modulus": {"bar": "missed, with an error in a change of 21% (23% among films), against a bar of 11% and 64% for predicting no change", "least_change_taken_as_resolved": "26%"}, "refractive index": {"bar": "missed, with an error in a change of 4.1% among films, against a bar of 3.5% and 19% for predicting no change", "least_change_taken_as_resolved": "7%"}, "dielectric constant κ": {"bar": "missed, with an error in a change of 37% (45% among films), against a bar of 15% and 90% for predicting no change", "least_change_taken_as_resolved": "57%"}, "Tauc gap": {"bar": "missed, with an error in a change of 23%, against a bar of 9% and 39% for predicting no change", "least_change_taken_as_resolved": "26%"}, "mean bond length": {"bar": "missed, with an error in a change of 2.7% among films, against a bar of 2% and 22% for predicting no change", "least_change_taken_as_resolved": "4%"}, "mean coordination number": {"bar": "missed, with an error in a change of 13% (15% among films), against a bar of 10% and 69% for predicting no change", "least_change_taken_as_resolved": "17%"}}}, "atoms_in_the_cell": {"O": 61, "Sr": 11, "Ti": 15, "Zr": 10}, "density_g_per_cm3": 4.425, "youngs_modulus_gpa": 95.81, "mean_coordination": 6.222, "mean_bond_length_angstrom": 2.233, "formation_energy_ev_per_atom": -3.469, "static_dielectric_constant": 19.806, "refractive_index": 2.052, "tauc_gap_ev": 4.517, "bulk_modulus_gpa": 82.506, "shear_modulus_gpa": 36.668, "electronic_dielectric_constant": 4.048, "hse06_gap_between_levels_at_gamma_ev": 4.232, "failures": [], "structure_from_the_learned_potential": {"cubic_cell_side_angstrom": 11.013, "positions_angstrom": {"O": [[5.366, 9.952, 7.406], [2.318, 4.055, 1.929], [4.735, 10.012, 1.566], [8.653, 4.349, 4.223], [7.985, 3.731, 11.006], [1.233, 8.91, 4.133], [1.924, 10.105, 1.733], [10.129, 3.685, 6.734], [8.961, 1.512, 5.643], [10.123, 10.973, 7.829], [0.207, 9.001, 9.325], [7.66, 6.463, 9.9], [7.41, 7.016, 4.568], [10.163, 9.809, 0.744], [3.675, 4.339, 10.448], [9.761, 7.845, 3.227], [1.466, 0.264, 9.411], [3.796, 1.714, 2.728], [10.587, 4.767, 0.999], [4.183, 0.885, 5.386], [10.995, 1.467, 0.633], [10.509, 10.645, 3.281], [10.67, 2.044, 9.118], [9.661, 4.726, 9.197], [5.674, 8.132, 9.2], [8.737, 1.071, 10.75], [5.094, 4.509, 2.049], [0.692, 8.94, 6.606], [5.907, 9.445, 4.116], [9.398, 2.175, 2.831], [10.059, 6.453, 5.673], [1.847, 6.587, 7.036], [1.053, 3.76, 10.303], [1.599, 6.575, 9.794], [5.887, 2.136, 0.659], [7.477, 0.386, 8.074], [7.811, 2.869, 8.535], [7.723, 8.31, 7.506], [2.891, 1.671, 0.024], [1.17, 0.499, 5.291], [5.915, 4.946, 9.075], [6.216, 2.559, 4.442], [4.266, 4.274, 7.076], [6.638, 8.046, 1.635], [0.616, 7.125, 1.335], [3.19, 6.489, 1.344], [2.97, 8.757, 8.569], [10.366, 7.006, 8.165], [5.199, 2.106, 8.92], [1.971, 6.274, 4.338], [2.583, 2.578, 8.209], [8.693, 9.465, 9.456], [6.286, 10.552, 10.372], [4.837, 6.755, 3.849], [7.466, 10.959, 2.136], [7.897, 5.494, 7.37], [9.327, 9.411, 5.6], [3.402, 8.643, 5.847], [3.659, 3.95, 4.524], [0.373, 3.396, 4.335], [5.369, 6.891, 6.986]], "Sr": [[7.26, 3.373, 2.376], [1.292, 1.788, 2.69], [1.933, 4.183, 6.255], [5.267, 6.304, 0.134], [9.789, 7.276, 10.662], [3.213, 10.218, 10.756], [6.095, 4.964, 5.546], [3.543, 10.151, 3.662], [10.795, 5.555, 3.276], [6.712, 0.253, 5.566], [2.706, 0.171, 7.178]], "Ti": [[1.357, 7.711, 8.504], [0.121, 10.17, 5.014], [4.457, 2.307, 4.331], [1.881, 7.678, 5.554], [9.061, 7.711, 4.814], [6.197, 7.859, 3.484], [6.965, 9.791, 8.763], [1.709, 2.129, 9.693], [7.776, 4.612, 9.423], [6.378, 9.861, 1.183], [4.445, 8.432, 7.456], [9.666, 2.963, 4.609], [6.726, 6.908, 8.25], [4.389, 3.714, 8.706], [9.694, 5.413, 7.323]], "Zr": [[9.278, 1.843, 7.579], [6.831, 1.627, 9.987], [4.085, 2.975, 1.005], [3.487, 5.466, 3.06], [9.346, 0.481, 1.771], [9.755, 8.95, 7.663], [10.113, 3.236, 10.821], [1.643, 5.411, 0.449], [0.444, 8.945, 2.138], [10.53, 10.948, 9.939]]}}, "structure_relaxed_by_dft": {"cubic_cell_side_angstrom": 11.024, "positions_angstrom": {"O": [[5.393, 9.951, 7.4], [2.32, 4.063, 1.943], [4.749, 10.022, 1.572], [8.655, 4.351, 4.216], [7.979, 3.704, 11.002], [1.233, 8.907, 4.131], [1.929, 10.106, 1.738], [10.133, 3.695, 6.751], [8.963, 1.519, 5.648], [10.145, 10.981, 7.834], [0.219, 9.013, 9.327], [7.651, 6.465, 9.918], [7.402, 7.022, 4.562], [10.172, 9.809, 0.74], [3.688, 4.34, 10.462], [9.768, 7.851, 3.222], [1.474, 0.274, 9.418], [3.792, 1.718, 2.731], [10.592, 4.753, 1.021], [4.178, 0.892, 5.398], [11.0, 1.461, 0.636], [10.513, 10.645, 3.285], [10.685, 2.054, 9.127], [9.665, 4.751, 9.222], [5.679, 8.146, 9.213], [8.748, 1.065, 10.757], [5.105, 4.517, 2.056], [0.698, 8.945, 6.604], [5.924, 9.468, 4.119], [9.416, 2.172, 2.839], [10.046, 6.467, 5.683], [1.839, 6.596, 7.041], [1.047, 3.772, 10.312], [1.607, 6.583, 9.809], [5.876, 2.131, 0.662], [7.506, 0.389, 8.078], [7.827, 2.867, 8.545], [7.726, 8.32, 7.515], [2.882, 1.679, 0.03], [1.195, 0.486, 5.271], [5.916, 4.939, 9.093], [6.215, 2.553, 4.44], [4.278, 4.279, 7.09], [6.661, 8.059, 1.629], [0.618, 7.126, 1.333], [3.196, 6.488, 1.347], [2.974, 8.776, 8.572], [10.378, 7.018, 8.18], [5.222, 2.106, 8.917], [1.973, 6.277, 4.345], [2.591, 2.583, 8.221], [8.712, 9.477, 9.452], [6.304, 10.565, 10.376], [4.826, 6.794, 3.84], [7.478, 10.977, 2.125], [7.898, 5.491, 7.387], [9.339, 9.409, 5.606], [3.409, 8.656, 5.848], [3.664, 3.958, 4.535], [0.369, 3.406, 4.356], [5.376, 6.897, 6.999]], "Sr": [[7.265, 3.366, 2.376], [1.283, 1.813, 2.699], [1.941, 4.201, 6.265], [5.281, 6.309, 0.138], [9.786, 7.284, 10.67], [3.22, 10.246, 10.776], [6.111, 4.976, 5.555], [3.549, 10.161, 3.664], [10.803, 5.561, 3.282], [6.707, 0.26, 5.581], [2.698, 0.162, 7.189]], "Ti": [[1.364, 7.721, 8.514], [0.127, 10.17, 5.008], [4.452, 2.309, 4.337], [1.884, 7.69, 5.558], [9.058, 7.718, 4.81], [6.201, 7.881, 3.48], [6.978, 9.805, 8.762], [1.703, 2.139, 9.702], [7.772, 4.609, 9.425], [6.396, 9.871, 1.173], [4.452, 8.437, 7.459], [9.666, 2.963, 4.61], [6.732, 6.92, 8.272], [4.392, 3.704, 8.717], [9.702, 5.414, 7.339]], "Zr": [[9.288, 1.831, 7.587], [6.851, 1.633, 10.014], [4.086, 2.98, 1.011], [3.489, 5.474, 3.071], [9.366, 0.477, 1.767], [9.764, 8.954, 7.665], [10.117, 3.246, 10.831], [1.641, 5.421, 0.451], [0.439, 8.95, 2.136], [10.548, 10.95, 9.943]]}}, "run_times": ["melt and quench on the learned potential PET-MAD-S 1.6 (with VASP's single points, to correct its pressure), 6 runs (97 to 102 atoms): 7,064 to 11,314 s each on 4 vCPUs (AMD EPYC).", "r²SCAN+rVV10 relaxation in VASP, 6 runs (97 to 102 atoms): 331 to 3,085 s each on 16 vCPUs (AMD EPYC, Intel Xeon).", "r²SCAN response to a field in VASP, 4 runs (97 to 102 atoms): 992 to 2,251 s each on 16 vCPUs (AMD EPYC, Intel Xeon).", "r²SCAN+rVV10 force constants in VASP, 4 runs (97 to 102 atoms): 685 to 1,008 s each on 16 vCPUs (AMD EPYC, Intel Xeon).", "r²SCAN+rVV10 elastic constants in VASP, 6 runs (97 to 102 atoms): 1,015 to 1,769 s each on 16 vCPUs (AMD EPYC, Intel Xeon).", "HSE06 levels in VASP, 4 runs (97 to 102 atoms): 234 to 535 s each on 16 vCPUs (AMD EPYC, Intel Xeon).", "r²SCAN optical spectrum in VASP, 4 runs (97 to 102 atoms): 687 to 1,266 s each on 16 vCPUs (AMD EPYC, Intel Xeon)."]}